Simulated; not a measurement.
{"formula": "LaAs2", "space_group": "P2_1/c", "property": "electric field gradients and quadrupole couplings", "method": {"name": "r²SCAN+rVV10", "program": "dft", "known_error": "In our tests on 74 crystals, 83 quadrupole couplings of various elements lay typically 10% from the measured ones, and within 25% four times in five, though small ones can be far off."}, "notes": ["The gradients are for atoms at rest. Vzz is the tensor's principal value of largest size. A coupling is the size of eQVzz/h, for the isotope's tabulated quadrupole moment Q (Stone, IAEA, INDC(NDS)-0833, 2021). A site's number counts its element's sites in the structure's order."], "caution": "Some of these results are doubtful; see the notes after them.", "values": {"sites": {"La": {"Vzz_1e21_V_per_m2": 5.98, "asymmetry": 0.99, "isotope": "139La", "quadrupole_coupling_size_MHz": 29.8, "highest_NQR_line_MHz": 5.71}, "As1": {"Vzz_1e21_V_per_m2": -26.9, "asymmetry": 0.52, "Vzz_axis": "at 89° to its shortest bond (to As)", "isotope": "75As", "quadrupole_coupling_size_MHz": 202, "highest_NQR_line_MHz": 105}, "As2": {"Vzz_1e21_V_per_m2": 27.0, "asymmetry": 0.1, "Vzz_axis": "towards a neighbouring As", "isotope": "75As", "quadrupole_coupling_size_MHz": 203, "highest_NQR_line_MHz": 102}}}, "structure": {"cell": {"a": 4.238, "b": 6.937, "c": 10.686, "beta": 106.6}, "sites": [["La", "4e", 0.0877, 0.1847, 0.3609], ["As", "4e", 0.2838, 0.6228, 0.4506], ["As", "4e", 0.4646, 0.15, 0.6703]], "relaxed_in": "r²SCAN+rVV10", "starting_structure": "a calculated one from the Materials Project"}, "ground_state": {"method": "r²SCAN+rVV10", "program": "dft", "energy_above_hull_meV_per_atom": 0, "magnetic_order": "none"}, "notes_on_the_results": {"notes": ["By Löwdin's projections, As1's p orbital along the axis of Vzz holds 1.42 electrons, and the two across it 1.01 each on average; As2's p orbital along the axis of Vzz holds 0.96 electrons, and the two across it 1.37 each on average. These counts move charge from anions to cations, so they compare only between sites with like neighbours, and to about 0.03 electron. They can explain a change of tens of percent in a gradient, but no smaller one.", "Where the asymmetry is near 1, Vzz's sign and axis say little.", "The remaining notes are on the crystal's structure and ground state.", "In r²SCAN+rVV10, a gap as narrow as this crystal's is often half the real one, or less."]}, "run_times": {"this_property": ["r²SCAN+rVV10 single point with electric field gradients (12 atoms, 126 k-points): 7 s on 16 vCPUs (AMD EPYC).", "r²SCAN+rVV10 single point (12 atoms, 126 k-points): 13 s on 16 vCPUs (AMD EPYC).", "Together these used 5.3 vCPU-minutes."]}}